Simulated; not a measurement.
{"title": "SiH₂Cl₂(g) + H* → SiH₂Cl* + HCl(g), at a surface In atom on H-covered InN(0001)", "sort": "exchange with a surface group", "process": "epitaxy on InN from the vapour, or its doping, pretreatment or contamination", "equation": "SiH₂Cl₂(g) + H* → SiH₂Cl* + HCl(g)", "surface": "H-covered InN(0001): the face that ends in In. Three top atoms in four bear H. The site is a surface In atom. In the equation, * marks a group on the surface.", "molecules": ["dichlorosilane"], "series": [{"series": "exchange with a surface group, as the crystal changes (reaction: SiH₂Cl₂(g) + H* → SiH₂Cl* + HCl(g); face: (0001); cover of the other sites: H)", "what_changes": "the crystal", "here": "InN, at a surface In atom, with one top atom in four uncovered"}, {"series": "exchange with a surface group, as the reaction changes (crystal: InN; face: (0001); cover of the other sites: H; at a surface In atom, with one top atom in four uncovered)", "what_changes": "the reaction", "here": "SiH₂Cl₂(g) + H* → SiH₂Cl* + HCl(g)"}, {"series": "exchange with a surface group, as the face changes (reaction: SiH₂Cl₂(g) + H* → SiH₂Cl* + HCl(g); crystal: InN; cover of the other sites: H)", "what_changes": "the face", "here": "(0001), at a surface In atom, with one top atom in four uncovered"}], "method": {"slab": "The slab has 8 atomic layers, and was built at the bulk's r²SCAN+rVV10 lattice constants. Its lowest two layers are held, as is the underside's ending of H on three dangling bonds in four and BF₃ on the fourth. The top's reconstruction and cover were chosen, and weren't tested against others. For this record DFT relaxed all but the 45 held atoms of the slab's 126 (In₄₈B₃N₄₈H₁₈F₉), in a periodic cell of 12.25 by 12.25 Å at 120° (1.30 nm²) that is 30 Å high.", "dft": "Plane-wave PAW DFT in our DFT code, with a cutoff of 570 eV (around which the plane waves fade out), a 2×2 mesh of k-points shifted from Γ by 0.5 and 0.5 of a step, Gaussian smearing of 0.02 eV and a dipole correction. Each gas is one molecule in a box, at the same cutoff. Structures were converged on r²SCAN+rVV10's own forces, to 0.03 eV/Å unless a doubt says otherwise, by our optimiser, in which a learned potential only chooses the next point. Each energy is then a single point with a search for lower electronic states, magnetic ones included. The values in HSE06-D3(BJ), rev-vdW-DF2, RPBE and ωB97M-V are such single points on r²SCAN+rVV10's structures, and not those methods' own minima or saddles. RPBE has no dispersion term, so can put a state that dispersion binds, as it does a large adsorbed molecule, far too high.", "search": "Paths were searched with the potential PET-MAD (PET-MAD-S 1.6, learned from r²SCAN without spin), with D3(BJ) added. From 2 choices of reacting atoms it relaxed 327 poses with the bonds half made, tried to climb from 50 of them to saddles, and drove the bonds from 30 other starts, and found 5 paths, repeats included. The choices were of these sorts: the molecule's Cl atom bonds to the surface group's H atom, and the rest of the molecule stays on the surface; the molecule's Si atom gives one of its own H atoms to the leaving group, and takes the surface's. 3 of the lowest paths were then tried in DFT. The record gives one that runs downhill from the gas if there is one, and otherwise the lowest, preferring those without side reactions. Each saddle has a negative curvature in DFT, and was followed down on both sides. A lower path, or another reaction altogether, may exist. Any barrier between the gas and the path's start wasn't searched for in DFT.", "zero_point_terms": "They are harmonic, from the vibrations of 10 atoms at and around the reacting bonds, with all the others held. Each is for r²SCAN+rVV10's own states, and needn't suit a method whose value is between others.", "warnings": "The optimiser's points go through the program's interface for dynamics, which can warn of a trajectory's energy whenever the search jumps to an unrelated structure. A real change of electronic state at a given structure shows against its single point, and is then listed as a doubt."}, "known_errors": ["This sort of step hasn't been checked against measurements. Where 17 of our saddles' energies from the gas were set against experiments, mostly for small molecules on silicon and metals, r²SCAN+rVV10 was off by 0.38 eV on average (70% of their mean size), and too low in 16. On the same structures the error was 0.30 eV (55%) in rev-vdW-DF2, 0.28 eV (51%) in RPBE.", "In 94 random steps of this kind, a second search with two to four times the tries found a path more than 0.1 eV lower, or one with no barrier, in 6, where barriers averaged 1.0 eV. Six slower ones hadn't ended, and neither search can find a mechanism that wasn't among its routes.", "On our structures, mostly of non-metals, VASP's single points repeated 133 of r²SCAN+rVV10's barriers to 0.008 eV on average (1% of their mean size), and 159 reaction energies to 0.012 eV (1%). A finer k-mesh moved such values by under 0.01 eV on average (under 1%), and by 0.17 eV at most.", "Energies are electronic ones, extrapolated to no smearing, with no zero-point, thermal or entropy terms and no spin–orbit coupling. They hold for this slab and coverage, and the slab's size wasn't varied for this case."], "doubts": ["Some of these results are doubtful; see the notes after them."], "reacting_bonds": {"site_and_mechanism": "the molecule's Cl atom bonds to the surface group's H atom, and the rest of the molecule stays on the surface", "bonds_to_form": ["Cl128–H125"], "bonds_to_break": ["Si127–Cl128", "In6–H125"], "pairs_that_the_search_drew_together": ["Si127–In6"]}, "outcome": "Three saddles were found on the path. The path's largest rise is from intermediate 1 to the products apart.", "values": [{"quantity": "barrier, with further reactions", "definition": "The energy of saddle 3 less that of intermediate 1. It's the path's largest rise from a minimum to a later saddle. It isn't that of the equation as written, since other bonds have changed too (in intermediate 1, H125–Si127 formed).", "eV": {"r²SCAN+rVV10": 1.38, "HSE06-D3(BJ)": 1.37, "rev-vdW-DF2": 1.27, "RPBE": 1.22, "ωB97M-V": 1.67}, "agreement": "The slab's 4 methods with dispersion span 0.40 eV, or 29% of r²SCAN+rVV10's value.", "zero_point_term_to_add_eV": {"r²SCAN+rVV10": -0.1}}, {"quantity": "saddle's energy from the gas", "definition": "The energy of saddle 3 less that of the reactants apart. It's negative where the saddle lies below the gas's level.", "eV": {"r²SCAN+rVV10": 0.1, "HSE06-D3(BJ)": -0.04, "rev-vdW-DF2": 0.19, "RPBE": 1.0, "ωB97M-V": 0.32}, "agreement": "The slab's 4 methods with dispersion disagree on the sign, and span 0.36 eV. RPBE, without dispersion, has the same sign as r²SCAN+rVV10.", "zero_point_term_to_add_eV": {"r²SCAN+rVV10": -0.06}}, {"quantity": "reverse barrier, with further reactions", "definition": "The energy of saddle 1 less that of intermediate 1. It's the largest such rise on the way back from the path's end. It isn't that of the equation as written, since other bonds have changed too (in intermediate 1, H125–Si127 formed).", "eV": {"r²SCAN+rVV10": 0.98, "HSE06-D3(BJ)": 0.96, "rev-vdW-DF2": 0.89, "RPBE": 0.74, "ωB97M-V": 1.13}, "agreement": "The slab's 4 methods with dispersion span 0.24 eV, or 24% of r²SCAN+rVV10's value.", "zero_point_term_to_add_eV": {"r²SCAN+rVV10": -0.02}}, {"quantity": "largest rise, with further reactions", "definition": "Each method's own largest rise from one state to a later one, between the reactants and the products, among the states that it calculated. In r²SCAN+rVV10 it's from intermediate 1 to the products apart. It isn't that of the equation as written, since other bonds have changed too (in intermediate 1, H125–Si127 formed).", "eV": {"r²SCAN+rVV10": 1.81, "HSE06-D3(BJ)": 1.71, "rev-vdW-DF2": 1.55, "RPBE": 1.22, "ωB97M-V": 1.86}, "agreement": "The slab's 4 methods with dispersion span 0.31 eV, or 17% of r²SCAN+rVV10's value.", "zero_point_term_to_add_eV": {"r²SCAN+rVV10": -0.07}}, {"quantity": "adsorption energy", "definition": "The energy of the adsorbed complex less that of the reactants apart. It's negative where the gas binds, before it reacts. Only places near the reacting sites were searched.", "eV": {"r²SCAN+rVV10": -0.66, "HSE06-D3(BJ)": -0.79, "rev-vdW-DF2": -0.55, "RPBE": 0.05, "ωB97M-V": -0.76}, "agreement": "The slab's 4 methods with dispersion agree on the sign, and span 0.24 eV, or 36% of r²SCAN+rVV10's value. RPBE, without dispersion, has the opposite sign to r²SCAN+rVV10.", "zero_point_term_to_add_eV": {"r²SCAN+rVV10": 0.02}}, {"quantity": "reaction energy", "definition": "The energy of the products apart less that of the reactants apart. It's negative where the step releases energy. The surface after was relaxed from this path's end, and may not be in its lowest form.", "eV": {"r²SCAN+rVV10": 0.53, "HSE06-D3(BJ)": 0.31, "rev-vdW-DF2": 0.47, "RPBE": 0.72, "ωB97M-V": 0.51}, "agreement": "The slab's 4 methods with dispersion agree on the sign, and span 0.22 eV, or 42% of r²SCAN+rVV10's value. RPBE, without dispersion, has the same sign as r²SCAN+rVV10.", "zero_point_term_to_add_eV": {"r²SCAN+rVV10": -0.03}}, {"quantity": "reaction energy to the lowest product found", "definition": "The same equation's energy, to the lowest product of a separate search over sites and conformers, which a learned potential proposed and DFT relaxed. No path to that product was calculated. This case's series take this value. In it In6 is bonded to N17, N20, N16 and Si127; Si127 is bonded to H130, H131, Cl129 and In6. It's also held by In1–Cl129.", "eV": {"r²SCAN+rVV10": 0.02, "HSE06-D3(BJ)": -0.2, "rev-vdW-DF2": 0.05, "RPBE": 0.51, "ωB97M-V": -0.08}, "agreement": "The slab's 4 methods with dispersion disagree on the sign, and span 0.25 eV."}, {"quantity": "reaction energy before anything leaves", "definition": "The energy of the path's end less that of the reactants apart.", "eV": {"r²SCAN+rVV10": -0.28, "HSE06-D3(BJ)": -0.52, "rev-vdW-DF2": -0.22, "RPBE": 0.54, "ωB97M-V": -0.29}, "agreement": "The slab's 4 methods with dispersion agree on the sign, and span 0.30 eV, or 107% of r²SCAN+rVV10's value. RPBE, without dispersion, has the opposite sign to r²SCAN+rVV10.", "zero_point_term_to_add_eV": {"r²SCAN+rVV10": 0.02}}, {"quantity": "desorption energy of what leaves", "definition": "The energy of the products apart less that of the path's end. It includes the surface's relaxation afterwards, and no barrier to it was searched for.", "eV": {"r²SCAN+rVV10": 0.82, "HSE06-D3(BJ)": 0.83, "rev-vdW-DF2": 0.69, "RPBE": 0.18, "ωB97M-V": 0.8}, "agreement": "The slab's 4 methods with dispersion agree on the sign, and span 0.14 eV, or 17% of r²SCAN+rVV10's value. RPBE, without dispersion, has the same sign as r²SCAN+rVV10.", "zero_point_term_to_add_eV": {"r²SCAN+rVV10": -0.05}}], "rate_constants": {"about": "log₁₀ of rates in s⁻¹ over one saddle at one site, by harmonic transition-state theory. Each takes its method's energies, and r²SCAN+rVV10's quantum vibrations of the atoms that the zero-point terms cover, with those under 50 cm⁻¹ raised to that. The spread is that of the methods with dispersion. It isn't the whole error, since tunnelling, other paths, anharmonic motion and the other atoms' entropy are left out. None is given where a barrier is too low for the theory, or from a molecule that the method binds by under 3kT. They haven't been checked against measurements, and aren't rates of growth or etching.", "tables": [{"of": "From the gas over saddle 3. It's for a free site and an ideal gas at 1 Torr, and holds while adsorbed molecules mostly desorb again. None is given where they would mostly fill the site. The products lie above this saddle, so the whole step can be far slower.", "rates": [{"celsius": 400, "log10_per_second": {"r²SCAN+rVV10": 0.8, "HSE06-D3(BJ)": 1.8, "rev-vdW-DF2": 0.1, "RPBE": -6.0, "ωB97M-V": -0.9}, "spread_in_decades": 2.7}, {"celsius": 550, "log10_per_second": {"r²SCAN+rVV10": 1.0, "HSE06-D3(BJ)": 1.9, "rev-vdW-DF2": 0.5, "RPBE": -4.5, "ωB97M-V": -0.3}, "spread_in_decades": 2.2}, {"celsius": 700, "log10_per_second": {"r²SCAN+rVV10": 1.2, "HSE06-D3(BJ)": 1.9, "rev-vdW-DF2": 0.8, "RPBE": -3.4, "ωB97M-V": 0.1}, "spread_in_decades": 1.8}]}]}, "states": {"about": "All of these are r²SCAN+rVV10's, unless a key names another method. An atom's number is its place in the cell, and a bonded neighbour is any atom within about 1.3 times the sum of the covalent radii, which at a saddle can be a mere contact. Energies count from the surface before the step, with any arriving gas far away. An imaginary wavenumber is from DFT's curvature along a direction that the optimiser's model gave, so its size is a lower limit. Stiff vibrations are the harmonic ones above 1300 cm⁻¹, of the atoms around the reacting bonds alone. A slab's gap and edges are those of the whole thin slab at its k-points, surface states and underside included, so they aren't the material's own. Those points omit Γ, so they can overstate even the slab's gap, and serve only to compare states. Where a molecule has no bound empty level, its LUMO is a state of its box. The dipole is the whole cell's, and is positive where its positive end is on top.", "in_order": [{"state": "the surface before the step", "is": "a minimum", "lengths_Å": {"In6–H125": 1.73}, "stiff_vibrations_per_cm": [1778], "bonded_neighbours_Å": {"In6": "H125 1.73, N17 2.18, N16 2.20, N20 2.20", "H125": "In6 1.73"}, "bader_charges_e": {"In6": 1.39, "H125": -0.34}, "gap_eV": {"r²SCAN+rVV10": 1.37, "HSE06-D3(BJ)": 1.99}, "band_edges_from_the_vacuum_eV": {"r²SCAN+rVV10": {"highest_filled": -6.63, "lowest_empty": -5.27}, "HSE06-D3(BJ)": {"highest_filled": -7.07, "lowest_empty": -5.08}}, "dipole_e_Å": 0.76}, {"state": "the arriving gas", "is": "a molecule of SiH₂Cl₂", "lengths_Å": {"Si127–Cl128": 2.04}, "stiff_vibrations_per_cm": [2268, 2280], "bonded_neighbours_Å": {"Si127": "H131 1.47, H130 1.47, Cl128 2.04, Cl129 2.04", "Cl128": "Si127 2.04"}, "bader_charges_e": {"Si127": 2.91, "Cl128": -0.78}, "homo_lumo_gap_eV": {"r²SCAN+rVV10": 7.38, "HSE06-D3(BJ)": 8.03}}, {"state": "the adsorbed complex", "is": "a minimum off the path, the lowest that was found with the gas whole, which may lie at another site", "energy_eV": -0.66, "lengths_Å": {"Si127–Cl128": 2.11, "Cl128–In1": 2.78, "Si127–H119": 2.85}, "stiff_vibrations_per_cm": [1761, 2292, 2325], "bonded_neighbours_Å": {"In1": "N16 2.12, N23 2.12, N13 2.12, Cl128 2.78", "H119": "In4 1.74", "Si127": "H131 1.47, H130 1.47, Cl129 2.03, Cl128 2.11", "Cl128": "Si127 2.11, In1 2.78"}, "bader_charges_e": {"In1": 1.51, "H119": -0.37, "Si127": 2.88, "Cl128": -0.76, "sum over the atoms from the gas": 0.03}, "gap_eV": {"r²SCAN+rVV10": 1.37, "HSE06-D3(BJ)": 2.0}, "dipole_e_Å": 1.05, "other_bonds_since_the_reactants": "In1–Cl128 formed"}, {"state": "the path's start", "is": "a minimum", "energy_eV": -0.62, "lengths_Å": {"Cl128–H125": 3.8, "Si127–Cl128": 2.1, "In6–H125": 1.74, "Si127–In6": 4.55}, "other_bonds_since_the_reactants": "In10–Cl128 formed"}, {"state": "saddle 1", "is": "a saddle", "energy_eV": -0.3, "lengths_Å": {"Cl128–H125": 2.69, "Si127–Cl128": 2.25, "In6–H125": 1.84, "Si127–In6": 3.62}, "angles_deg": {"Si127–Cl128–H125": 41, "In6–H125–Cl128": 118}, "imaginary_wavenumber_per_cm": 70, "stiff_vibrations_per_cm": [1578, 2209, 2245], "bonded_neighbours_Å": {"In6": "H125 1.84, N17 2.15, N20 2.16, N16 2.16", "H125": "Si127 1.78, In6 1.84", "Si127": "H130 1.48, H131 1.48, H125 1.78, Cl129 2.06, Cl128 2.25", "Cl128": "Si127 2.25, In10 2.62"}, "bader_charges_e": {"In6": 1.47, "H125": -0.52, "Si127": 2.81, "Cl128": -0.71}, "gap_eV": {"r²SCAN+rVV10": 1.38, "HSE06-D3(BJ)": 2.0}, "dipole_e_Å": 0.79, "other_bonds_since_the_reactants": "In10–Cl128 formed"}, {"state": "intermediate 1", "is": "a minimum", "energy_eV": -1.28, "lengths_Å": {"Cl128–H125": 3.2, "Si127–Cl128": 4.1, "In6–H125": 2.29, "Si127–In6": 3.73}, "stiff_vibrations_per_cm": [2164, 2290, 2314], "bonded_neighbours_Å": {"In6": "N20 2.10, N17 2.11, N16 2.13", "H125": "Si127 1.49", "Si127": "H131 1.47, H130 1.47, H125 1.49, Cl129 2.10", "Cl128": "In10 2.42"}, "bader_charges_e": {"In6": 1.5, "H125": -0.69, "Si127": 2.82, "Cl128": -0.67}, "gap_eV": {"r²SCAN+rVV10": 1.37, "HSE06-D3(BJ)": 2.0}, "dipole_e_Å": 1.07, "other_bonds_since_the_reactants": "In1–Cl129, In10–Cl128 and H125–Si127 formed"}, {"state": "saddle 2", "is": "a saddle", "energy_eV": -0.83, "lengths_Å": {"Cl128–H125": 3.4, "Si127–Cl128": 3.73, "In6–H125": 2.17, "Si127–In6": 3.68}, "angles_deg": {"Si127–Cl128–H125": 24, "In6–H125–Cl128": 100}, "imaginary_wavenumber_per_cm": 35, "stiff_vibrations_per_cm": [1995, 2281, 2322], "bonded_neighbours_Å": {"In6": "N20 2.11, N17 2.11, N16 2.13, H125 2.17", "H125": "Si127 1.53, In6 2.17", "Si127": "H131 1.47, H130 1.47, H125 1.53, Cl129 2.04", "Cl128": "In10 2.38"}, "bader_charges_e": {"In6": 1.5, "H125": -0.69, "Si127": 2.83, "Cl128": -0.65}, "gap_eV": {"r²SCAN+rVV10": 1.36, "HSE06-D3(BJ)": 1.99}, "dipole_e_Å": 0.83, "other_bonds_since_the_reactants": "In10–Cl128 and H125–Si127 formed"}, {"state": "intermediate 2", "is": "a minimum", "energy_eV": -0.95, "lengths_Å": {"Cl128–H125": 3.17, "Si127–Cl128": 4.01, "In6–H125": 2.12, "Si127–In6": 3.49}, "other_bonds_since_the_reactants": "In10–Cl128 and H125–Si127 formed"}, {"state": "saddle 3", "is": "a saddle", "energy_eV": 0.1, "lengths_Å": {"Cl128–H125": 1.53, "Si127–Cl128": 3.33, "In6–H125": 2.38, "Si127–In6": 2.77}, "angles_deg": {"Si127–Cl128–H125": 20, "In6–H125–Cl128": 136}, "imaginary_wavenumber_per_cm": 571, "stiff_vibrations_per_cm": [2102, 2244], "bonded_neighbours_Å": {"In6": "N17 2.15, N20 2.15, N16 2.17, Si127 2.77", "H125": "Cl128 1.53", "Si127": "H131 1.48, H130 1.50, Cl129 2.05, In6 2.77", "Cl128": "H125 1.53, In10 2.60"}, "bader_charges_e": {"In6": 1.35, "H125": 0.14, "Si127": 2.02, "Cl128": -0.45}, "gap_eV": {"r²SCAN+rVV10": 1.39, "HSE06-D3(BJ)": 2.01}, "dipole_e_Å": 0.81, "other_bonds_since_the_reactants": "In10–Cl128 formed"}, {"state": "the path's end", "is": "a minimum", "energy_eV": -0.28, "lengths_Å": {"Cl128–H125": 1.34, "Si127–Cl128": 4.03, "In6–H125": 3.82, "Si127–In6": 2.61}, "stiff_vibrations_per_cm": [2169, 2187, 2239], "bonded_neighbours_Å": {"In6": "N17 2.18, N20 2.19, N16 2.20, Si127 2.61", "H125": "Cl128 1.34", "Si127": "H131 1.48, H130 1.49, Cl129 2.12, In6 2.61", "Cl128": "H125 1.34, In10 2.73"}, "bader_charges_e": {"In6": 1.24, "H125": 0.39, "Si127": 1.91, "Cl128": -0.39}, "gap_eV": {"r²SCAN+rVV10": 1.39, "HSE06-D3(BJ)": 2.02}, "dipole_e_Å": 0.97, "other_bonds_since_the_reactants": "In10–Cl128 formed"}, {"state": "the surface after the step", "is": "a minimum", "lengths_Å": {"Si127–In6": 2.6}, "stiff_vibrations_per_cm": [2133, 2230], "bonded_neighbours_Å": {"In6": "N17 2.19, N20 2.20, N16 2.21, Si127 2.60", "Si127": "H131 1.48, H130 1.50, Cl129 2.06, In6 2.60"}, "bader_charges_e": {"In6": 1.19, "Si127": 2.0}, "gap_eV": {"r²SCAN+rVV10": 1.33, "HSE06-D3(BJ)": 1.88}, "band_edges_from_the_vacuum_eV": {"r²SCAN+rVV10": {"highest_filled": -6.66, "lowest_empty": -5.33}, "HSE06-D3(BJ)": {"highest_filled": -7.06, "lowest_empty": -5.18}}, "dipole_e_Å": 0.71}, {"state": "the leaving gas", "is": "a molecule of HCl", "lengths_Å": {"Cl128–H125": 1.28}, "stiff_vibrations_per_cm": [2969], "bonded_neighbours_Å": {"H125": "Cl128 1.28", "Cl128": "H125 1.28"}, "bader_charges_e": {"H125": 0.29, "Cl128": -0.29}, "homo_lumo_gap_eV": {"r²SCAN+rVV10": 7.77, "HSE06-D3(BJ)": 8.29}}]}, "structures": {"about": "Positions in Å of the reacting groups and the atoms that hold them, with the vacuum along +z. The slab is periodic in its plane, so two bonded atoms may be printed a cell apart. The minima and saddles are r²SCAN+rVV10's.", "the path's start": "In6 4.06 3.54 17.38; In10 4.09 7.07 16.99; N16 5.12 1.80 16.56; N17 2.04 3.54 16.57; N20 5.13 5.28 16.56; H125 4.09 3.57 19.12; Si127 4.52 5.89 21.25; Cl128 4.02 7.31 19.79; Cl129 2.83 4.95 21.85; H130 5.48 4.96 20.67; H131 5.04 6.72 22.35", "saddle 1": "In6 4.08 3.58 17.23; In10 4.08 7.05 17.08; N16 5.12 1.80 16.59; N17 2.03 3.54 16.58; N20 5.16 5.30 16.51; H125 4.15 4.03 19.01; Si127 4.32 4.64 20.68; Cl128 4.07 6.64 19.68; Cl129 2.80 3.30 21.07; H130 5.68 4.10 20.57; H131 4.27 5.41 21.95", "saddle 2": "In6 4.08 3.57 17.03; In10 4.07 7.11 17.21; N16 5.14 1.77 16.58; N17 2.02 3.54 16.58; N20 5.14 5.33 16.54; H125 4.34 3.69 19.18; Si127 4.61 3.54 20.67; Cl128 4.03 7.06 19.59; Cl129 2.97 2.59 21.42; H130 5.79 2.66 20.79; H131 4.78 4.88 21.25", "saddle 3": "In6 4.08 3.57 17.25; In10 4.08 7.07 17.08; N16 5.12 1.80 16.56; N17 2.03 3.55 16.58; N20 5.15 5.30 16.53; H125 4.14 4.89 19.24; Si127 4.20 3.08 19.98; Cl128 4.08 6.38 19.58; Cl129 2.64 3.49 21.24; H130 4.10 1.63 19.61; H131 5.47 3.30 20.70", "the path's end": "In6 4.08 3.53 17.37; In10 4.08 7.07 17.04; N16 5.12 1.79 16.53; N17 2.05 3.55 16.59; N20 5.12 5.28 16.58; H125 3.56 6.06 20.20; Si127 4.38 3.18 19.94; Cl128 4.10 7.20 19.76; Cl129 2.99 4.33 21.06; H130 4.10 1.78 20.34; H131 5.69 3.59 20.51"}, "notes_on_the_results": {"doubts": ["By intermediate 1, H125–Si127 formed too. The equation doesn't show that, and the energies include it.", "This path's product lies 0.5 eV above the lowest that was found in r²SCAN+rVV10, so the rise to it is this path's alone, and the step's may be far lower.", "The barrier counts from a well 0.62 eV below the whole adsorbed gas, in which a ligand has passed to the surface (In10–Cl128 formed). It isn't that of a direct exchange."]}, "run_times": ["relaxations with the learned potential PET-MAD and D3(BJ) (126 atoms): 32 s on 8 vCPUs (Intel Xeon).", "search for the step's paths with the learned potential PET-MAD and D3(BJ), 3 runs (131 atoms): 5,177 to 12,059 s each on 16 vCPUs (AMD EPYC, Intel Xeon).", "search for the lowest product with the learned potential PET-MAD and D3(BJ), 2 runs (131 atoms): 199 to 288 s each on 16 vCPUs (AMD EPYC).", "r²SCAN+rVV10 relaxation in our DFT code, with the learned potential PET-MAD choosing the steps, 10 runs (126 to 131 atoms): 89 to 256 s each on 16 vCPUs (AMD EPYC, AMD EPYC 9755, Intel Xeon).", "r²SCAN+rVV10 single point in our DFT code, with a search for lower electronic states, 17 runs (126 to 131 atoms): 166 to 660 s each on 16 vCPUs (AMD EPYC, Intel Xeon, Intel Xeon 6975P-C, Intel Xeon Platinum 8259CL).", "r²SCAN+rVV10 relaxation of a molecule in our DFT code, with the learned potential PET-MAD choosing the steps, 3 runs (2 to 5 atoms): 11 to 145 s each on 8 vCPUs (AMD EPYC, Intel Xeon).", "r²SCAN+rVV10 single point of a molecule in our DFT code, with a search for lower electronic states, 3 runs (2 to 5 atoms): 33 to 145 s each on 8 vCPUs (AMD EPYC 9755, Intel Xeon).", "rev-vdW-DF2 single point of a molecule in our DFT code, with a search for lower electronic states, 3 runs (2 to 5 atoms): 16 to 22 s each on 8 vCPUs (AMD EPYC, Intel Xeon).", "RPBE single point of a molecule in our DFT code, with a search for lower electronic states, 3 runs (2 to 5 atoms): 13 to 19 s each on 8 vCPUs (AMD EPYC, Intel Xeon).", "HSE06-D3(BJ) single point of a molecule in our DFT code, with a search for lower electronic states, 3 runs (2 to 5 atoms): 17 to 33 s each on 8 vCPUs (AMD EPYC, Intel Xeon).", "ωB97M-V single point of a molecule in our DFT code, with a search for lower electronic states, 3 runs (2 to 5 atoms): 36 to 64 s each on 8 vCPUs (AMD EPYC, Intel Xeon).", "rev-vdW-DF2 single point in our DFT code, with a search for lower electronic states, 4 runs (126 to 129 atoms): 114 to 545 s each on 16 vCPUs (AMD EPYC, Intel Xeon).", "RPBE single point in our DFT code, with a search for lower electronic states, 4 runs (126 to 129 atoms): 146 to 543 s each on 16 vCPUs (AMD EPYC, AMD EPYC 9755, Intel Xeon).", "HSE06-D3(BJ) single point in our DFT code, with a search for lower electronic states, 3 runs (126 to 129 atoms): 1,114 to 2,280 s each on 16 vCPUs (AMD EPYC, Intel Xeon).", "ωB97M-V single point in our DFT code, with a search for lower electronic states, 4 runs (126 to 129 atoms): 76 to 106 s each on one H100.", "HSE06-D3(BJ) single point in our DFT code, with a search for lower electronic states (129 atoms): 32 s on one H100.", "r²SCAN+rVV10 force constants by finite differences in our DFT code, 10 runs (126 to 131 atoms): 609 to 3,271 s each on 16 vCPUs (AMD EPYC, AMD EPYC 9755, Intel Xeon, Intel Xeon 6975P-C, Intel Xeon Platinum 8375C).", "r²SCAN+rVV10 force constants by finite differences in our DFT code, 3 runs (2 to 5 atoms): 30 to 119 s each on 8 vCPUs (AMD EPYC, AMD EPYC 9755).", "r²SCAN+rVV10 search for saddles and their ends in our DFT code, with the learned potential PET-MAD choosing the steps, 3 runs (131 atoms): 1,318 to 13,761 s each on 16 vCPUs (AMD EPYC, Intel Xeon).", "a run of our DFT code that needed more memory, 2 runs (126 to 129 atoms): 1,898 to 1,953 s each on 16 vCPUs (Intel Xeon).", "rev-vdW-DF2 single points on 7 structures in our DFT code, with a search for lower electronic states (131 atoms): 1,672 s on 16 vCPUs (Intel Xeon).", "RPBE single points on 7 structures in our DFT code, with a search for lower electronic states (131 atoms): 899 s on 16 vCPUs (AMD EPYC).", "HSE06-D3(BJ) single points on 7 structures in our DFT code, with a search for lower electronic states (131 atoms): 218 s on one H100.", "ωB97M-V single points on 7 structures in our DFT code, with a search for lower electronic states (131 atoms): 673 s on one H100."]}